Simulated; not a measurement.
{"formula": "Cs2UCd2As4", "space_group": "C2/m", "property": "relaxed structure and formation energy", "method": {"name": "r²SCAN+rVV10", "program": "dft", "known_error": "On compounds of Pa to Cm in our tests, with or without rVV10, it missed over 50 measured formation enthalpies by 0.07 to 0.08 eV per atom and 147 volumes by 2.2% on average. Its competing phases and elements may have used any of our builds. Put on one zero, their energies agreed within 0.13 meV per atom in nine of ten, but about one magnetic run in fifty ended in another state."}, "notes": ["A learned potential took the relaxation's first steps, and DFT finished it. No distortion of lower symmetry was looked for, except any that an order of spins or orbitals brings, so the crystal may be unstable against one.", "The values with spin–orbit coupling rest on a further run, with no atom moved and the spins started along c. All the others leave it out. With Pa to Cm we haven't tested the coupling's effect on the formation energy against measurement, and it can differ much between functionals and between programs.", "The hull is built from a list of measured and predicted phases of these elements, in the same method. Most of those were relaxed by a learned potential and then loosely by DFT, which in a few left the potential's cell as it was.", "In our tests the cohesive energies of Th to Cm missed by up to 1 eV per atom.", "A label such as As1 counts that element's sites, in the structure's order.", "Our list of phases has no other structure of this formula, so none was compared.", "A partly filled 5f shell has several states in r²SCAN, and a calculation can end in one that is up to 0.1 eV per atom above the lowest, with another gap and another ranking of the magnetic orders.", "The moments on uranium are the spins alone, without the orbital moment, which opposes the spin and is usually as large or larger. The real moments on uranium, and their order, may be quite different, or they may vanish.", "Uranium has no stable isotope, so this crystal is radioactive.", "Its gap is called direct or indirect in the zone of the magnetic cell, which is twice as large as the crystal's primitive cell and folds its bands.", "Its band edges weren't searched for again with spin–orbit coupling, so its gap with that may be too wide. Its two gaps alone don't show whether spin–orbit coupling has inverted the bands.", "With spin–orbit coupling a gap in r²SCAN+rVV10 is usually too narrow, unless the bands are inverted, so it needn't be nearer the real one than the gap without.", "r²SCAN+rVV10 can choose the wrong magnetic order, or give one to a crystal that really has none."], "caution": "Some of these results are doubtful; see the notes after them.", "values": {"formation_energy_eV_per_atom": -0.593, "energy_above_hull_meV_per_atom": 72, "cohesive_energy_eV_per_atom": 3.09, "band_gap_eV": 0.25, "gap_is_direct": false, "least_direct_gap_eV": 0.26, "density_g_per_cm3": 6.31, "volume_Å3_per_atom": 30.07, "magnetic_order": "antiferromagnetic", "kind_of_order_is_decided_in_this_method": true, "net_moment_μB_per_formula_unit": 0.0, "formation_energy_with_spin_orbit_eV_per_atom": -0.613, "band_gap_with_spin_orbit_eV": 0.15, "dimensions_of_bonding": 3, "is_polar": false, "nearest_neighbours_Å": {"Cd–As": 2.65, "U–As": 2.81, "Cs–As": 3.66}, "neighbours": {"Cs": "7 As (1 at 3.66, 2 at 3.70 and 4 at 3.82 Å)", "U": "6 As (4 at 2.81 and 2 at 2.82 Å) [UAs₆ octahedron, angles 79 to 101°]", "Cd": "4 As (1 at 2.65, 2 at 2.68 and 1 at 2.80 Å) and 2 Cd at 3.12 Å [CdAs₄ tetrahedron, angles 104 to 118°]", "As1": "3 Cd (2 at 2.68 and 1 at 2.80 Å), 1 U at 2.82 Å and 3 Cs (1 at 3.66 and 2 at 3.70 Å)", "As2": "1 Cd at 2.65 Å, 2 U at 2.81 Å and 4 Cs at 3.82 Å"}, "shortest_distances_of_other_pairs_Å": {"U–Cd": 3.5, "Cs–Cs": 3.97}, "lowest_mixture_of_other_formulas": [{"formula": "CsCdAs", "space_group": "P4/nmm", "share_of_atoms": 0.481, "formation_energy_eV_per_atom": -0.568, "structure_is_by_analogy": true}, {"formula": "U3As4", "space_group": "I-43d", "share_of_atoms": 0.259, "formation_energy_eV_per_atom": -1.047, "structure_is_from": "the Materials Project"}, {"formula": "Cs2Cd5As4", "space_group": "Cmcm", "share_of_atoms": 0.136, "formation_energy_eV_per_atom": -0.433, "structure_is_by_analogy": true}, {"formula": "Cs3As7", "space_group": "Pbca", "share_of_atoms": 0.123, "formation_energy_eV_per_atom": -0.496, "structure_is_from": "the Materials Project"}], "energy_above_that_mixture_meV_per_atom": 72}, "structure": {"cell": {"a": 15.449, "b": 4.326, "c": 8.472, "beta": 107.1}, "sites": [["Cs", "4i", 0.1343, 0, 0.5656], ["U", "2a", 0, 0, 0], ["Cd", "4i", 0.3251, 0, 0.0194], ["As", "4i", 0.1866, 0, 0.1715], ["As", "4i", 0.4953, 0, 0.209]], "relaxed_in": "r²SCAN+rVV10", "before_relaxation": {"source": "a calculated one from the Alexandria database", "space_group": "C2/m", "cell": {"a": 15.662, "b": 4.383, "c": 8.598, "beta": 106.86}, "sites": [["Cs", "4i", 0.1346, 0, 0.568], ["U", "2a", 0, 0, 0], ["Cd", "4i", 0.3268, 0, 0.0211], ["As", "4i", 0.1852, 0, 0.1688], ["As", "4i", 0.4974, 0, 0.2074]]}}, "notes_on_the_results": {"notes": ["Through its 6 As, U shares edges with 2 U and 4 Cd, and corners with 2 Cd. Through its 4 As, Cd shares edges with 2 U and 2 Cd, and corners with 1 U and 2 Cd (Cd–As–Cd 108°). That count leaves out Cs.", "The formation energy is relative to bcc Cs, α-U, hcp Cd and grey As.", "In r²SCAN+rVV10, a gap as narrow as this crystal's is often half the real one, or less.", "Spin–orbit coupling takes its largest spin moment from 0.41 to 0.16 μB."]}, "run_times": {"relaxation_and_ground_state": ["The learned potential PET-OMat, first guess at the structure, which DFT may not use (9 atoms): 6 s on 4 vCPUs (AMD EPYC).", "r²SCAN+rVV10 single point, 7 runs (9 atoms): from 15 s (60 k-points, light settings) to 53 s (36 k-points, spin-polarised) on 4 vCPUs (Intel Xeon), summing to 4.2 min.", "r²SCAN+rVV10 single point, 9 runs (spin-polarised): from 14 s (18 atoms, 30 k-points, light settings) to 1.8 min (18 atoms, 96 k-points) on 16 vCPUs (Intel Xeon), summing to 5.5 min.", "r²SCAN+rVV10 relaxation, 2 runs (9 atoms, spin-polarised): 3.7 min (144 k-points, 7 steps) and 6.0 min (80 k-points, 6 steps) on 16 vCPUs (Intel Xeon).", "r²SCAN+rVV10 single point with band energies, 4 runs (18 atoms, spin-polarised): from 41 s (3×3×3 k-mesh, bands at 12 k-points) to 3.7 min (96 k-points, bands at 154 k-points) on 16 vCPUs (Intel Xeon), summing to 8.3 min.", "r²SCAN+rVV10+SOC single point with band energies (18 atoms, 3×3×3 k-mesh, bands at 12 k-points): 2.6 min on 16 vCPUs (Intel Xeon).", "Together these used 7.3 vCPU-hours."]}}